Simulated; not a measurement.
{"formula": "Hf3Rh4Al", "space_group": "P4/mmm", "property": "orbital make-up of the electronic states", "method": {"name": "r²SCAN, with Löwdin's projections of the states", "program": "our DFT code", "known_error": "In our tests on 61 crystals, our DFT code and VASP agreed within 0.05 eV on a centre and 1 point on a share nine times in ten, but another choice of orbitals often changes a share by 10 to 60% of itself, and typically moves a centre by 0.1 eV, or by 0.3 for an early metal's d and 0.7 for a metal's p."}, "notes": ["Our DFT code projects the states on free atoms' orbitals, made orthogonal by Löwdin's method, and our own script averages over energy, so counts and shares are approximate.", "A shell's centre is the mean energy of the middle 80% of its filled states, over all its element's atoms, and its marks are the means around their 10% and 90% points. Its count includes its share of the bonds, so a formally empty shell has one too.", "Energies are from the Fermi level, and states are counted down to −12 eV, or −17 for Hf 5d and Al 3p. A shell may have gaps between its marks, so its centre is a mean and needn't be a level. Weight in a distant band can pull a mark far out, and the centre too.", "Densities of states are of both spins, and are converged to about 5%, except beside narrow peaks and in dips. Those at the Fermi level are averaged over about 0.1 eV, so beside a steep edge they take in its tail.", "The rest of the states lies in shells that aren't named, such as most elements' outer s, or in no orbital, as between the atoms. Most metals' empty p shells aren't projected on, so their neighbours' counts and shares take in part of that weight.", "These states are calculated without spin–orbit coupling, which would split Hf 5d."], "caution": "The crystal's structure or ground state is in some doubt; see the notes after the results.", "values": {"filled_shells": {"Hf 5d": {"electrons_per_atom": 2.8, "centre_eV": -3.54, "lower_mark_eV": -5.5, "upper_mark_eV": -0.9}, "Rh 4d": {"electrons_per_atom": 8.3, "centre_eV": -3.44, "lower_mark_eV": -5.0, "upper_mark_eV": -1.8}, "Al 3p": {"electrons_per_atom": 2.3, "centre_eV": -3.78, "lower_mark_eV": -6.0, "upper_mark_eV": -0.8}}, "states_at_the_fermi_level_per_eV_per_atom": 0.59, "mean_states_per_eV_per_atom_in_ranges_from_the_fermi_level": {"−1.5 to 0 eV": 0.37, "−0.3 to 0 eV": 0.58, "0 to 0.3 eV": 0.6, "0 to 1.5 eV": 0.89}, "shares_at_the_fermi_level_percent": {"Rh 4d": 45, "Hf 5d": 34, "Al 3p": 6, "the rest": 14}, "states_at_the_fermi_level_per_eV_per_atom_of_its_element": {"Hf 5d": 0.54, "Rh 4d": 0.54, "Al 3p": 0.28}}, "structure": {"cell": {"a": 4.605, "c": 6.17}, "sites": [["Hf", "1a", 0, 0, 0], ["Hf", "1b", 0, 0, 0.5], ["Hf", "1c", 0.5, 0.5, 0], ["Rh", "4i", 0, 0.5, 0.2519], ["Al", "1d", 0.5, 0.5, 0.5]], "relaxed_in": "r²SCAN", "starting_structure": "a calculated one from the Alexandria database"}, "ground_state": {"method": "r²SCAN", "program": "our DFT code", "energy_above_hull_meV_per_atom": 72, "magnetic_order": "none"}, "notes_on_the_results": {"notes": ["Within 1.5 eV of the Fermi level the density of states, per eV and atom and averaged over about 0.1 eV, is highest (1.09) at +0.60 eV. Within 1.5 eV of the Fermi level it is lowest (0.15) at −0.90 eV.", "The remaining notes are on the crystal's structure and ground state.", "Started from a learned potential's guess instead, DFT relaxes the crystal into another form, with space group P4/mmm and 16.20 Å³ per atom, which is 17 meV per atom lower, and which the energy above the hull doesn't count."]}, "run_times": {"this_property": ["Our DFT code, r²SCAN single point with density of states (8 atoms, 384 k-points, 2,156-point k-mesh for the density of states): 17 s on 16 vCPUs (AMD EPYC)."]}}